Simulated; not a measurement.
{"step": "CH2CH2I* → CH2CHI* + H*", "face": "Rh(111)", "about": "Part of a network of reactions for the thermal atomic layer deposition of Rh on itself. The slab was cut from the crystal at rev-vdW-DF2's lattice (a = 3.811 Å), and is 6.6 Å thick, with its lowest 50% of atoms held. In rev-vdW-DF2's tests of this slab with Cl, CO and an adatom, a finer k-mesh than the energies' moved an energy of adsorption by up to 0.01 eV (0.6%), a wider cell (where the site was the same) by 0.04 eV (2.1%), and more held layers by 0.06 eV (3.0%), where the percentages are of those energies' mean size. The clean slab has no moment in rev-vdW-DF2, but r²SCAN+rVV10 has a magnetic state that is 3 meV an atom lower, which isn't used.", "method": "Plane-wave PAW DFT in our DFT code. rev-vdW-DF2 made the structures and vibrations, from starts that learned potentials proposed, and r²SCAN+rVV10, optB88-vdW and RPBE are single points on those structures. optB88-vdW is close kin to rev-vdW-DF2, so their agreement shows little, and RPBE has no dispersion, so it binds large fragments too weakly. A star marks what is adsorbed. Each fragment is alone in its cell on a clean face, where a film that grows is crowded and rough. Energies are electronic, with no zero-point energy unless they say so. The slab is Rh64, with its lowest 32 atoms held, in a cell of 1.01 nm² by 25 Å, with a dipole correction. Its k-mesh is 2×2 shifted for structures and 3×3 shifted for energies, which are extrapolated from a Gaussian smearing of 0.2 eV. Each energy had a search for lower electronic states. rev-vdW-DF2's also tested for a magnet, and the other methods have spin only where it found one. Wavenumbers are with the slab held still, so by the reduced mass the stretch of a bond to one of its atoms is too low, by up to about half where that atom is much the lighter. Reactants and products are each at their lowest found, and apart, from runs that aren't among those timed here. Atoms count as bonded within 1.22 times the sum of their covalent radii plus 0.1 Å, and hollows of different stacking aren't told apart.", "search": "The learned potential PET-MAD began 36 scans and 80 guesses with the bonds half made, and refined the lowest. Another learned potential climbed from 32 copies of the lowest tops. DFT tried 4 of the lowest paths, and a lower one may exist. Moves between sites and conformers are taken to be faster than the step. One calculator jumped between all these structures, which is the likely cause of any warning on its trajectory's energy.", "known_errors": ["Against 15 barriers of small molecules on Ru, Rh, Ir and NiAl, derived from measurements (three are those of functionals that match molecular beams, one of them RPBE), the mean absolute error was 0.41 eV (46% of the mean size) in rev-vdW-DF2, 0.50 (55%) in r²SCAN+rVV10, 0.35 (39%) in optB88-vdW and 0.16 (18%) in RPBE. On average rev-vdW-DF2 put the 7 from the gas 0.56 eV (77%) too low, the 5 splittings on the surface 0.29 eV (31%) too low and the 3 recombinations 0.28 eV (22%) too high. In rev-vdW-DF2, 29 differences between them of over 0.2 eV (0.87 on average) were 58% off, and 86% had the right sign. So rev-vdW-DF2 missed our pass mark (0.2 eV and 25%, with differences under 50% off and 85% right in sign). RPBE met it. Trends between faces are barely tested. No measured case had a halogen, a precursor or a large ligand, or was on Mo or a silicide.", "A random 162 steps were searched again on PET-MAD alone, about three times as hard and from another seed. In rev-vdW-DF2 its top was over 0.1 eV lower (about 14% of a typical barrier) in 24, and that much higher in 11. Only 10 of the lower ones were converged saddles that lead to the products, and those were at most 0.5 eV lower.", "As a test of the program alone, VASP made r²SCAN+rVV10 single points on the same structures for 1099 steps of smaller fragments without spin. Its barriers differed from our DFT code's by a mean 0.004 eV (0.6% of their mean size), and by at most 0.03."], "outcome": "On the lowest proposed path DFT couldn't converge this step's saddle, so the barrier is only an estimate, which may be too high or too low. The top is no stationary point: DFT relaxed it with its reacting coordinates held where PET-MAD's path was highest, and with springs on any other bond within the adsorbate that was about to part. ", "in_rev-vdW-DF2": {"apart": {"CH2CHI*": "C to 1 Rh (×2); I to 3 Rh", "H*": "H to 3 Rh"}, "at_the_top": {"bonds_to_the_slab_Å": {"C1–Rh(s)": [2.1], "C4–Rh(s)": [2.03], "H6–Rh(s)": [1.7], "I7–Rh(s)": [2.63, 2.63, 3.04]}, "own_bonds_Å": {"C1–H2": 1.1, "C1–H3": 1.1, "C1–C4": 1.49, "C4–H5": 1.1, "C4–I7": 2.52}, "bader_charge_e": -0.09, "bader_charges_e": {"C1": -0.11, "H2": 0.04, "H3": 0.03, "C4": -0.2, "H5": 0.07, "H6": -0.0, "I7": 0.09}, "work_function_eV": {"clean": 5.43, "with_it": 4.6}, "d_band_centre_of_the_bonded_atoms_when_clean_eV": -1.77, "largest_move_of_a_slab_atom_Å": 0.15, "wavenumbers_cm-1": "826i 93i 69 77 127 151 271 431 488 549 609 878 945 1000 1007 1101 1350 1555 2914 2965 2992"}}, "notes": ["CH2CH2I* has no energy, as it relaxed to C2H4* + I*."], "run_times": ["a search for a fragment's poses with the learned potential PET-MAD (71 atoms): 422 s on 16 vCPUs (AMD EPYC).", "a search for a step's saddles with the learned potential PET-MAD (71 atoms): 4,498 s on 16 vCPUs (AMD EPYC).", "rev-vdW-DF2 search for a saddle and its ends in our DFT code, with the learned potential PET-MAD choosing the steps, 2 runs (71 atoms): 608 to 2,188 s each on 16 vCPUs (AMD EPYC).", "rev-vdW-DF2 relaxation of a slab in our DFT code (64 atoms): 27 s on 16 vCPUs (AMD EPYC).", "rev-vdW-DF2 single point on a slab in our DFT code, with a search for lower electronic states, 3 runs (64 to 71 atoms): 18 to 459 s each on 16 vCPUs (AMD EPYC).", "r²SCAN+rVV10 single point on a slab in our DFT code, with a search for lower electronic states, 2 runs (64 to 71 atoms): 101 to 229 s each on 16 vCPUs (AMD EPYC).", "optB88-vdW single point on a slab in our DFT code, with a search for lower electronic states, 2 runs (64 to 71 atoms): 40 to 66 s each on 16 vCPUs (AMD EPYC).", "RPBE single point on a slab in our DFT code, with a search for lower electronic states, 2 runs (64 to 71 atoms): 29 to 79 s each on 16 vCPUs (AMD EPYC).", "searches for saddles and their ends with a learned potential, and not DFT (71 atoms): 29 s on one shared H100.", "rev-vdW-DF2 force constants of an adsorbate by finite differences in our DFT code, 2 runs (71 atoms): 315 to 695 s each on 16 vCPUs (AMD EPYC)."]}